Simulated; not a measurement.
{"formula": "RbNpTiO5", "space_group": "C2/c", "property": "orbital make-up of the electronic states", "method": {"name": "r²SCAN+U (U = 1 eV on Np and 1.4 eV on Ti), with Löwdin's projections of the states", "program": "dft", "known_error": "We haven't tested it with a U on an f shell, and without a U another choice of orbitals often changes a share by 10 to 60% of itself, and typically moves a centre by 0.1 eV, or by 0.3 for an early metal's d and 0.7 for a metal's p."}, "notes": ["The DFT code projects the states on free atoms' orbitals, made orthogonal by Löwdin's method, and our own script averages over energy, so counts and shares are approximate.", "A shell's centre is the mean energy of the middle 80% of its filled states, over all its element's atoms, and its marks are the means around their 10% and 90% points. Its count includes its share of the bonds, so a formally empty shell has one too.", "What a shell has below the lowest energy that is counted, as in the 2s bands of N, O and F, is left out, so its count can be short.", "Energies are from the valence-band top, and states are counted down to −12 eV, or −17 for Rb 4p. A shell may have gaps between its marks, so its centre is a mean and needn't be a level. Weight in a distant band can pull a mark far out, and the centre too.", "The U lowers the filled states of the shell that it acts on and raises the empty ones, so these figures depend on its size.", "In reality the 5f states of Np are much changed by spin–orbit coupling and by correlation, which are left out, so their figures are only a rough guide.", "The shares of the highest filled and the lowest empty state are means over any states that are degenerate with them. Those within 0.3 eV can differ, since a flatter band nearby can outweigh that state.", "The rest of the states lies in shells that aren't named, such as most elements' outer s, or in no orbital, as between the atoms. Most metals' empty p shells aren't projected on, so their neighbours' counts and shares take in part of that weight.", "The d shell of Np is wide enough to take in part of the neighbours' states, so its weight in the filled states can be too high.", "These states are calculated without spin–orbit coupling, which would split Rb 4p.", "The remaining notes are on the crystal's structure and ground state.", "The ground state's moments on neptunium are the spins alone, without the orbital moments that spin–orbit coupling brings. The real moments on neptunium, and their order, may be quite different, or they may vanish.", "r²SCAN+U can choose the wrong magnetic order, or give one to a crystal that really has none."], "caution": "The crystal's structure or ground state is in some doubt; see the notes after the results.", "structure": {"cell": {"a": 7.59, "b": 9.923, "c": 7.994, "beta": 115.62}, "sites": [["Rb", "4e", 0, 0.3357, 0.25], ["Np", "4a", 0, 0, 0], ["Ti", "4e", 0, 0.6933, 0.25], ["O", "4e", 0, 0.0588, 0.25], ["O", "8f", 0.0846, 0.1967, 0.6095], ["O", "8f", 0.1951, 0.4165, 0.895]], "relaxed_in": "r²SCAN+U (U = 1 eV on Np and 1.4 eV on Ti)", "starting_structure": "a calculated one from the Alexandria database"}, "values": {"filled_shells": {"Rb 4p": {"electrons_per_atom": 6.0, "centre_eV": -9.25, "lower_mark_eV": -9.3, "upper_mark_eV": -8.9}, "Np 6d": {"electrons_per_atom": 1.5, "centre_eV": -3.82, "lower_mark_eV": -4.9, "upper_mark_eV": -2.6}, "Np 5f": {"electrons_per_atom": 3.6, "centre_eV": -1.7, "lower_mark_eV": -3.4, "upper_mark_eV": -0.2}, "Ti 3d": {"electrons_per_atom": 2.0, "centre_eV": -3.25, "lower_mark_eV": -4.3, "upper_mark_eV": -2.1}, "O 2p": {"electrons_per_atom": 4.8, "centre_eV": -2.78, "lower_mark_eV": -4.2, "upper_mark_eV": -1.5}}, "shares_within_0.3_eV_of_the_valence_band_top_percent": {"Np 5f": 72, "O 2p": 24, "Ti 3d": 2, "the rest": 2}, "shares_within_0.3_eV_of_the_conduction_band_bottom_percent": {"Np 5f": 86, "O 2p": 8, "Ti 3d": 3, "Np 6d": 1, "the rest": 3}, "shares_of_the_highest_filled_state_percent": {"Np 5f": 66, "O 2p": 32, "the rest": 1}, "shares_of_the_lowest_empty_state_percent": {"Np 5f": 88, "O 2p": 5, "Ti 3d": 4, "the rest": 4}, "other_spins_edge_below_the_valence_band_top_eV": 1.17, "other_spins_edge_above_the_conduction_band_bottom_eV": 0.8, "top_and_bottom_have_opposite_spins": false}, "ground_state": {"method": "r²SCAN+U", "program": "dft", "energy_above_hull_meV_per_atom": 85, "magnetic_order": "ferromagnetic", "kind_of_order_is_decided_in_this_method": false}, "notes_on_the_results": {"notes": ["The highest energy at which Rb 4p holds most of the states is −9.17 eV, and the next band begins 3.90 eV above that.", "The remaining notes are on the crystal's structure and ground state.", "The magnetic order is undecided, since the lowest states are too close to rank with confidence.", "The electrons with a U may settle in several states, and this is the lowest that a search found in this cell."]}, "run_times": {"this_property": ["r²SCAN+U single point with density of states (16 atoms, 100 k-points, 800-point k-mesh for the density of states, spin-polarised): 2.5 min on 16 vCPUs (Intel Xeon)."]}}